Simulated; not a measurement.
{"formula": "Gd3BiO4Cl4", "space_group": "Amm2", "property": "refractive index and optical absorption", "method": {"name": "r²SCAN by independent particles, moved to HSE06's gap, without excitons, local fields, phonons or spin–orbit coupling", "program": "dft", "known_error": "We have no test on magnets, and in our tests on 54 other crystals with direct gaps over 1.2 eV, it missed the refractive index measured below the gap by 3% on average."}, "notes": ["In a magnet one shift for all transitions is crude, and those within an ion's own shell, which colour many such crystals, are missing. If p, d or f levels of Bi form a band edge, spin–orbit coupling mixes them, which can brighten a weak or forbidden transition, though not one that parity forbids, and can shrink the spread between polarisations. r²SCAN misplaces the f levels of Gd, so the transitions from or to them are unreliable.", "Spin–orbit coupling, which is left out, narrows the band gap by an estimated 0.24 eV, and may move the onsets by as much.", "The onsets share the error of HSE06's gap. In our tests on 56 compounds of Tl, Pb or Bi, HSE06 without spin–orbit coupling missed the measured gap by 0.5 eV on average, and was usually too wide.", "Coordinates of k are in the reciprocal axes of the conventional cell.", "The remaining notes are on the crystal's structure and ground state.", "With spin–orbit coupling a gap in r²SCAN is usually too narrow, so it needn't be nearer the real one than the gap without.", "r²SCAN can choose the wrong magnetic order, or give one to a crystal that really has none."], "caution": "The crystal's structure or ground state is in some doubt; see the notes after the results.", "structure": {"cell": {"a": 3.901, "b": 7.824, "c": 14.085}, "sites": [["Gd", "2a", 0, 0, 0], ["Gd", "4e", 0.5, 0.2464, 0.1716], ["Bi", "2a", 0, 0, 0.5052], ["O", "2b", 0.5, 0, 0.0863], ["O", "2b", 0.5, 0, 0.5864], ["O", "4d", 0, 0.247, 0.5859], ["Cl", "2a", 0, 0, 0.2617], ["Cl", "2a", 0, 0, 0.7606], ["Cl", "4e", 0.5, 0.2314, 0.8997]], "relaxed_in": "r²SCAN", "starting_structure": "a calculated one, made by putting other elements into a structure from the Materials Project or the Crystallography Open Database and relaxing it with the learned potential PET-OMat"}, "values": {"refractive_index_at_long_wavelengths": 2.05, "electronic_permittivity": 4.2, "refractive_index_at_589_nm": 2.09, "refractive_index_at_589_nm_by_polarisation": {"along a": 2.11, "along b": 2.11, "along c": 2.05}, "birefringence_at_long_wavelengths": 0.06, "birefringence_at_589_nm": 0.063, "abbe_number": 38, "onset_of_direct_absorption_at_1_per_μm_eV": 5.49, "onset_above_band_gap_eV": 0.3, "onset_of_direct_absorption_at_10_per_μm_eV": 5.87, "direct_absorption_at_589_nm_per_μm": 0, "efficiency_of_an_ideal_solar_cell_0.5_μm_thick_by_direct_absorption_percent": 0.0}, "ground_state": {"method": "r²SCAN", "program": "dft", "energy_above_hull_meV_per_atom": 0, "magnetic_order": "ferrimagnetic", "kind_of_order_is_decided_in_this_method": false}, "notes_on_the_results": {"notes": ["Every transition is moved up by 1.17 eV, which makes the least direct gap 5.34 eV, as in HSE06. The band gap in HSE06 is 5.18 eV, and without a phonon or the flip of a spin nothing is absorbed between the two.", "The transition across r²SCAN's least direct gap, at the zone-boundary point k = (0, 0, 1), is forbidden or nearly so: its Kane energy 2|p|²/m is under 0.01 eV. The first transition at that point whose mean Kane energy is 1 eV or more lies 0.52 eV higher.", "Some polarisation reaches 1 per μm at 5.47 eV, and at 5.58 eV all of them do, a spread of 0.11 eV. By axis, it is first reached at 5.58 eV along a, 5.48 eV along b and 5.47 eV along c.", "Up to 12 eV, the mean ε₂, smoothed by 0.1 eV, has a peak of 6.8 at 7.6 eV.", "The remaining notes are on the crystal's structure and ground state.", "The magnetic order is undecided, since the lowest states are too close to rank with confidence.", "Without spin–orbit coupling, a wide gap in r²SCAN of an oxide of Bi is typically within about 10% of the measured edge of absorption."]}, "run_times": {"this_property": ["HSE06 single point with band energies (12 atoms, 32 k-points, bands at 4 k-points, spin-polarised): 30 s on 16 vCPUs (AMD EPYC).", "r²SCAN single point with independent-particle optics (12 atoms, 168 k-points, 84-point k-mesh for the optics, 144 bands, k·p interpolation between the k-points, spin-polarised): 3.8 min on 4 vCPUs (Intel Xeon).", "r²SCAN single point with independent-particle optics (12 atoms, 168 k-points, 1 k-point for the optics, 60 empty bands, spin-polarised): 4.0 min on 4 vCPUs (Intel Xeon).", "Together these used 39 vCPU-minutes."]}}